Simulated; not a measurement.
{"formula": "Cu2InAlS4", "space_group": "I-4", "property": "doping limits", "method": {"name": "r²SCAN supercells of the charged native defects, at one k-point, corrected for their size, and set against HSE06's band edges", "program": "VASP 6.6.1, with our DFT code for the band edges and the permittivity, and pydefect 0.10.1 for the correction", "known_error": "Where two crystals' limits differed by 0.75 eV or more, the one with the lower value had reached the higher measured carrier density in 26 of 26 p-type pairs, mostly against three oxides, and 36 of 47 n-type ones, and in wide gaps the limits can be too hopeful by 0.7 eV or more."}, "notes": ["The limits are from vacancies of Cu, In, Al and S; interstitial Cu, In, Al and S; the antisites S on Cu, S on Al, S on In, Cu on S, Al on S, Al on Cu, In on S, In on Cu, Cu on Al, Cu on In and In on Al. Net charges are in brackets, with any spin. With its electrons paired, each is taken at its usual charges, or, if it has none, at growing charges of both signs, up to one that is too great for it, and beyond 4 only as far as its ions' full charges lead. Unpaired electrons are tried where one of those states has a level for them. A listed state needn't be the defect's stable one anywhere in the gap, and at a high charge may include carriers that the host traps beside it. The supercell has 48 atoms, and its images lie 10.1 Å apart. There, at one mean-value k-point, away from Γ, VASP relaxed 88 defect structures with PBEsol, and then, with r²SCAN, each defect's best at each charge that it held. A relaxation stops, often at its first step in the second functional, once it is predicted to gain under 4 meV more in the first or 8 meV in the second, and that gain is counted. One that runs out of steps may have up to 50 meV left. The size correction (after Kumagai and Oba) uses a static permittivity of 9.2 to 9.7 by axis.", "A limit is the Fermi level at which the first of these native defects costs nothing, and says nothing of whether a dopant dissolves or is shallow.", "The remaining notes are on the crystal's structure and ground state.", "r²SCAN puts Cu's and Ag's filled d levels too high, so such a compound's gap is typically 0.6 to 1.1 eV too narrow, and can close."], "values": {"host_band_gap_eV": 2.06, "p_type_limit_above_valence_band_eV": -0.1, "n_type_limit_below_conduction_band_eV": 0.49, "growth_for_these_limits": "the best for each doping"}, "structure": {"cell": {"a": 5.406, "c": 10.805}, "sites": [["Cu", "2a", 0, 0, 0], ["Cu", "2c", 0, 0.5, 0.25], ["In", "2b", 0, 0, 0.5], ["Al", "2d", 0, 0.5, 0.75], ["S", "8g", 0.2319, 0.2399, 0.8674]], "relaxed_in": "r²SCAN", "starting_structure": "a calculated one from the Materials Project"}, "ground_state": {"method": "r²SCAN", "program": "our DFT code", "energy_above_hull_meV_per_atom": 5, "magnetic_order": "none"}, "notes_on_the_results": {"notes": ["Aligned by the mean electrostatic potential, HSE06's valence-band top lies 0.77 eV below r²SCAN's, and its conduction-band bottom 0.10 eV above r²SCAN's, whose gap is 1.19 eV with the supercell's settings. The chemical potentials are bounded by the crystal's competing phases, calculated in our DFT code with r²SCAN at 0 K. Any lower form of its own formula is ignored. These energies put the crystal 5 meV per atom above its competing phases of other formulas, which is within the functional's error, so it is taken as level with them, which narrows the chemical potentials' range or fixes them.", "p-type limit: −0.10 eV, counted from the valence-band top into the gap, and so inside the band. Only with the Fermi level there would In on Cu (2+) cost nothing. By HSE06's edges that is too near the edge to tell whether p-type doping is hindered. This is with chemical potentials, counted from the elements at 0 K, of −0.59 eV for Cu, −1.86 eV for In, −3.19 eV for Al and −0.05 eV for S, in equilibrium with solid CuAlS₂ from the Materials Project, solid CuInS₂ from the Materials Project, solid Cu₂InS₃ from Alexandria and solid CuIn₅S₈ from the Materials Project. The limit depends on how stable solid Cu₂InS₃ really is, for which only a predicted structure was used.", "In that growth, with the Fermi level at the valence-band top, the formation energies, in the order in which the donors would pin it, are 0.20 eV for In on Cu (2+), 0.23 eV for Al on Cu (2+), 2.59 eV for interstitial Al (3+), 0.98 eV for interstitial Cu (+), 3.61 eV for interstitial In (3+), 1.58 eV for In on Cu (+, spin 1/2), 3.26 eV for interstitial In (2+, spin 1/2), 1.63 eV for S on In (+), 1.73 eV for S on Cu (+), 1.73 eV for S on Al (+), 5.31 eV for In on S (3+), 5.62 eV for Al on S (3+), 2.19 eV for Al on Cu (+, spin 1/2), 4.56 eV for In on S (2+, spin 1/2), 2.97 eV for Cu on S (+), 6.39 eV for Al on S (2+, spin 1/2), 3.89 eV for interstitial In (+), 4.28 eV for In on S (+) and 6.01 eV for Al on S (+). Where a defect costs more at a greater charge, by these energies it never takes that charge with the Fermi level in the gap. In on Cu (2+) has 4 S at 2.49 Å, where Cu had 4 S at 2.32 Å.", "n-type limit: 0.49 eV, counted from the conduction-band bottom into the gap. With the Fermi level there, the Cu vacancy (−) and Cu on Al (−, spin 1/2) cost nothing. This is with chemical potentials, counted from the elements at 0 K, of 0.00 eV for Cu, −0.90 eV for In, −2.22 eV for Al and −0.83 eV for S, in equilibrium with elemental Cu, solid CuAlS₂ from the Materials Project and solid CuInS₂ from the Materials Project.", "In that growth, with the Fermi level at the conduction-band bottom, the formation energies, in the order in which the acceptors would pin it, are −0.49 eV for the Cu vacancy (−), −0.49 eV for Cu on Al (−, spin 1/2), −0.47 eV for Cu on In (−, spin 1/2), −0.89 eV for Cu on Al (2−), −0.89 eV for Cu on In (2−), 0.27 eV for the Al vacancy (3−), 0.33 eV for the In vacancy (3−), 0.43 eV for the Al vacancy (2−, spin 1/2), 0.51 eV for the In vacancy (2−, spin 1/2), 2.13 eV for the S vacancy (2−), 3.39 eV for Cu on S (3−), 2.73 eV for interstitial S (2−), 3.13 eV for Cu on S (2−, spin 1/2), 4.77 eV for In on S (3−), 5.85 eV for Al on S (3−), 2.08 eV for the S vacancy (−, spin 1/2), 4.27 eV for In on S (2−, spin 1/2), 2.73 eV for Cu on S (−), 5.49 eV for Al on S (2−, spin 1/2), 2.95 eV for interstitial S (−, spin 1/2), 3.81 eV for In on S (−) and 5.40 eV for Al on S (−). Where a defect costs more at a greater charge, by these energies it never takes that charge with the Fermi level in the gap. Around the Cu vacancy (−), its 4 nearest S (at first 2.32 Å away) move by under 0.05 Å on average.", "The S vacancy (2+), the S vacancy (+), S on Cu (3+), S on Cu (2+), S on Al (3+), S on Al (2+), S on In (3+), S on In (2+), Cu on S (3+), Cu on S (2+), Al on S (5+), Al on S (4+), In on S (5+) and In on S (4+) are left out, since each doesn't hold that charge here, and takes electrons from the valence band or from distant atoms. The S vacancy (3−), In on Al (2−) and In on Al (−) are left out, since each doesn't hold that charge here, and gives electrons to the conduction band or to distant atoms. Whether a defect holds a charge was tested only in PBEsol or r²SCAN, so a state that is left out might be held with the Fermi level between r²SCAN's band edge and HSE06's. The p-type limit lies beyond r²SCAN's own band edge, so such a state could pin the Fermi level sooner. A hole or an electron in a wide orbital that is made of a band's own states is taken to move with that band's edge from r²SCAN to HSE06. The formation energies above include that change, which is 0.77 eV for Al on S (2+, spin 1/2), 0.10 eV for Al on Cu (+, spin 1/2), 1.55 eV for In on S (3+) and 0.77 eV for In on S (2+, spin 1/2)."]}, "run_times": {"this_property": ["Our DFT code, r²SCAN single point (8 atoms, 75 k-points): 6 s on 4 vCPUs (Intel Xeon 6975P-C).", "Our DFT code, HSE06 single point (8 atoms, 5×5×5 k-mesh): 42 s on 16 vCPUs (AMD EPYC).", "Our DFT code, r²SCAN single point with band energies (8 atoms, 128 k-points, bands at 4 k-points): 8 s on 4 vCPUs (AMD EPYC).", "Our DFT code, r²SCAN DFPT Γ-point phonons, permittivity and Born charges with their ground state (8 atoms, 128 k-points, further k-points of its own for the field's response): 32 s on 16 vCPUs (AMD EPYC 9R45).", "pydefect, finite-size charge corrections, 130 runs: 2 to 4 s each on 4 vCPUs (AMD EPYC), summing to 5.8 min.", "Its runs, timed or not, include those on the perfect crystal, and any on an element, but not those behind its hull of competing phases."]}}